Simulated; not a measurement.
{"formula": "Mn6Co5Ni", "space_group": "Immm", "property": "relaxed structure and formation energy", "method": {"name": "r²SCAN", "program": "dft", "known_error": "On magnetic metals in our tests, it missed measured formation enthalpies by 0.08 eV per atom and volumes by 2% on average. Its competing phases and elements may have used any of our builds. Put on one zero, their energies agreed within 0.13 meV per atom in nine of ten, but about one magnetic run in fifty ended in another state."}, "notes": ["A learned potential took the relaxation's first steps, and DFT finished it. No distortion of lower symmetry was looked for, except any that an order of spins or orbitals brings, so the crystal may be unstable against one.", "The hull is built from a list of measured and predicted phases of these elements, in the same method. Most of those were relaxed by a learned potential and then loosely by DFT, which in a few left the potential's cell as it was.", "In our tests the cohesive energies of 22 transition metals missed by 0.4 eV per atom on average, and a compound carries its elements' errors in proportion.", "The states at the Fermi level are averaged over about 0.1 eV.", "A label such as Mn1 counts that element's sites, in the structure's order.", "Our list of phases has no other structure of this formula, so none was compared.", "r²SCAN puts the magnetic metals Cr, Fe and Co too low in energy beside many of their compounds, so one that has been made can seem unstable, most of all where that element is among its competing phases. In our tests, the formation energies of CoSb, Co₂P, Zr₂Co, HfCo₂, FeGe, FeSi and Cr₃Si lay about 0.1 to 0.2 eV per atom above measured ones, but those of Pt's alloys with Cr or Fe (CrPt₃, FePt, FePt₃ and Fe₃Pt) lay about as far below.", "r²SCAN can give a metal moments that are too large, or that the real one lacks, and can choose the wrong order.", "r²SCAN's large moments on Mn made several metals' volumes over 5% too large in our tests."], "structure": {"cell": {"a": 4.037, "b": 5.711, "c": 12.104}, "sites": [["Mn", "4g", 0, 0.2462, 0], ["Mn", "8l", 0, 0.2519, 0.3319], ["Co", "2b", 0, 0.5, 0.5], ["Co", "4i", 0, 0, 0.1666], ["Co", "4j", 0.5, 0, 0.3351], ["Ni", "2c", 0.5, 0.5, 0]], "relaxed_in": "r²SCAN", "before_relaxation": {"source": "a calculated one from the Alexandria database", "space_group": "Immm", "cell": {"a": 4.059, "b": 5.726, "c": 12.187}, "sites": [["Mn", "4g", 0, 0.2464, 0], ["Mn", "8l", 0, 0.2519, 0.3318], ["Co", "2b", 0, 0.5, 0.5], ["Co", "4i", 0, 0, 0.1666], ["Co", "4j", 0.5, 0, 0.3348], ["Ni", "2c", 0.5, 0.5, 0]]}}, "values": {"formation_energy_eV_per_atom": -0.159, "energy_above_hull_meV_per_atom": 55, "cohesive_energy_eV_per_atom": 4.13, "band_gap_eV": 0.0, "states_at_fermi_level_per_eV_per_atom": 0.68, "unenhanced_sommerfeld_coefficient_mJ_per_K2_per_mol_of_atoms": 1.61, "density_g_per_cm3": 8.13, "volume_Å3_per_atom": 11.63, "magnetic_order": "ferromagnetic", "kind_of_order_is_decided_in_this_method": true, "net_moment_μB_per_formula_unit": 25.24, "dimensions_of_bonding": 3, "is_polar": false, "nearest_neighbours_Å": {"Mn–Co": 2.46, "Mn–Ni": 2.49}, "neighbours": {"Mn1": "6 Co (4 at 2.46 and 2 at 2.47 Å), 2 Ni at 2.49 Å and 6 Mn (1 at 2.81, 4 at 2.87 and 1 at 2.90 Å)", "Mn2": "7 Co (1 at 2.46, 3 at 2.47 and 3 at 2.48 Å), 1 Ni at 2.49 Å and 6 Mn (3 at 2.83, 2 at 2.87 and 1 at 2.88 Å)", "Co1": "8 Mn (4 at 2.46 and 4 at 2.48 Å), 4 Co at 2.85 Å and 2 Ni at 2.86 Å", "Co2": "8 Mn (4 at 2.46 and 4 at 2.47 Å) and 6 Co (2 at 2.85, 2 at 2.86 and 2 at 2.87 Å)", "Co3": "8 Mn (4 at 2.47 and 4 at 2.48 Å), 2 Ni at 2.84 Å and 4 Co (2 at 2.86 and 2 at 2.87 Å)", "Ni": "8 Mn at 2.49 Å and 6 Co (4 at 2.84 and 2 at 2.86 Å)"}, "lowest_mixture_of_other_formulas": [{"formula": "MnCo2", "space_group": "Cmmm", "share_of_atoms": 0.367, "formation_energy_eV_per_atom": -0.151, "structure_is_from": "our own calculations"}, {"formula": "Mn2Co", "space_group": "I4/mmm", "share_of_atoms": 0.367, "formation_energy_eV_per_atom": -0.227, "structure_is_from": "our own calculations"}, {"formula": "Mn8Co3Ni5", "space_group": "Pm-3m", "share_of_atoms": 0.267, "formation_energy_eV_per_atom": -0.282, "structure_is_from": "our own calculations"}], "energy_above_that_mixture_meV_per_atom": 55}, "notes_on_the_results": {"notes": ["The formation energy is relative to antiferromagnetic δ-Mn (lower in r²SCAN than its usual form), ferromagnetic fcc Co (lower in r²SCAN than its usual form) and ferromagnetic fcc Ni.", "The relaxed crystal is itself among the listed phases, one from Alexandria."]}, "run_times": {"relaxation_and_ground_state": ["The learned potential PET-OMat, first guess at the structure, which DFT may not use (12 atoms): 10 s on 4 vCPUs (AMD EPYC).", "r²SCAN single point, 2 runs (spin-polarised): 13 s (12 atoms, 64 k-points) and 29 s (24 atoms, 32 k-points) on 4 vCPUs (AMD EPYC).", "r²SCAN single point, 42 runs (spin-polarised): from 8 s (12 atoms, 320 k-points, light settings) to 54 s (48 atoms, 108 k-points, light settings) on 16 vCPUs, summing to 14 min.", "r²SCAN relaxation, 10 runs (spin-polarised): from 15 s (12 atoms, 243 k-points, 5 steps) to 2.3 min (48 atoms, 105 k-points, 8 steps) on 16 vCPUs, summing to 8.6 min.", "r²SCAN single point (12 atoms, 320 k-points, spin-polarised, light settings): 3.7 min on 16 vCPUs (AMD EPYC).", "r²SCAN single point with band energies (12 atoms, 576 k-points, bands at 249 k-points, spin-polarised): 33 s on 16 vCPUs (AMD EPYC).", "Together these used 7.1 vCPU-hours."]}}